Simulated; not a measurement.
{"formula": "Ti3Zn3N", "space_group": "Fd-3m", "property": "vacancy", "of": {"defect": "Zn vacancy", "site": ["Zn", "16c", 0, 0, 0], "charge": 0}, "method": {"name": "r²SCAN supercell, relaxed in a fixed cell", "program": "dft", "known_error": "In 25 pure metals the vacancy's energy was 0.3 eV from the measured one on average and up to 1.1 eV off; no alloy or metallic compound was checked, and of magnetic compounds only two oxides, whose O vacancies were 0.3 and 0.9 eV too high."}, "notes": ["Those differ slightly, which adds to the error of any difference between the runs, and can by itself fail a check.", "It is in an antiferromagnetic supercell of 56 atoms that repeats every 8.1 Å.", "In the compound the chemical potential of Zn is at most its element's, and wherever it is lower, the vacancy costs less by as much.", "An element's sites are numbered in the order in which the structure lists them."], "caution": "The crystal's structure or ground state is in some doubt; see the notes after the results.", "values": {"formation_energy_with_its_atom_put_in_its_element_eV": 1.7, "the_same_with_no_atom_moved_eV": 1.83, "element_as": "hcp Zn (space group P6_3/mmc)", "change_of_net_moment_muB": 2.8}, "structure": {"origin_choice": 2, "cell": {"a": 11.4}, "sites": [["Ti", "48f", 0.4445, 0.125, 0.125], ["Zn", "16c", 0, 0, 0], ["Zn", "32e", 0.2089, 0.2089, 0.2089], ["N", "16d", 0.5, 0.5, 0.5]], "relaxed_in": "r²SCAN", "starting_structure": "a calculated one from the Materials Project"}, "ground_state": {"method": "r²SCAN", "program": "dft", "energy_above_hull_meV_per_atom": 0, "magnetic_order": "antiferromagnetic", "kind_of_order_is_decided_in_this_method": false}, "notes_on_the_results": {"notes": ["Of the sites that DFT relaxed, the cheapest is Zn1.", "Relaxing moves the nearest atoms: 6 Zn by 0.14 Å inwards on average.", "The final run's finer k-points lowered the vacancy's energy by 0.10 eV, which is included. A learned potential (PET-OMat) gave DFT its first guesses, and found no other low minimum by pushing the atoms around this vacancy. Also relaxed: Zn2, 0.01 eV higher (its largest move is Zn's 0.20 Å); another Zn1, 0.02 eV higher (its largest move is Zn's 0.16 Å); another Zn2, 0.04 eV higher (its largest move is Zn's 0.16 Å).", "The remaining notes are on the crystal's structure and ground state.", "The magnetic order is undecided, since the lowest states are too close to rank with confidence. DFT often gives a metal weak moments that the real one lacks, so this one's may not be real."]}, "run_times": {"this_property": ["The learned potential PET-OMat, relaxations of a supercell with a vacancy (55 atoms, 4 defect positions): 33 s on 16 vCPUs (AMD EPYC).", "r²SCAN relaxation in a fixed cell (55 atoms, 25 k-points, spin-polarised, 5 steps): 26 min on 16 vCPUs (AMD EPYC).", "r²SCAN relaxation in a fixed cell, 4 runs (25 k-points, spin-polarised, 4 steps): from 64 s (56 atoms) to 3.6 min (55 atoms) on 16 vCPUs (AMD EPYC), summing to 9.9 min.", "r²SCAN single point, 9 runs (spin-polarised): from 53 s (55 atoms, 25 k-points) to 12 min (55 atoms, 196 k-points) on 16 vCPUs (AMD EPYC), summing to 42 min.", "r²SCAN single point (28 atoms, 50 k-points, spin-polarised): 77 s on 4 vCPUs (AMD EPYC).", "Together these used 21 vCPU-hours.", "Its runs, timed or not, include those on the perfect crystal, but not any shared ones behind its element's energy."]}}